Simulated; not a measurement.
{"formula": "VMnAl", "space_group": "P3m1", "property": "altermagnetism and spin splitting", "method": {"name": "r²SCAN", "program": "dft", "known_error": "Its classing of a given order agreed with a second analysis for all 137 antiferromagnets in our tests, so it is as sure as the calculated order and structure."}, "notes": ["In the calculated order, spins are opposed in all of the Mn–V pairs at 2.54 Å and in all of the Mn–Mn pairs at 2.64 Å. The real crystal's pattern can be another.", "The remaining notes are on the crystal's structure and ground state.", "r²SCAN can give a metal moments that are too large, or that the real one lacks, and can choose the wrong order.", "r²SCAN's large moments on V made several metals' volumes over 5% too large in our tests."], "caution": "The crystal's structure or ground state is in some doubt; see the notes after the results.", "structure": {"cell": {"a": 4.244, "c": 2.638}, "sites": [["V", "1a", 0, 0, 0], ["Mn", "1b", "1/3", "2/3", 0.2546], ["Al", "1c", "2/3", "1/3", 0.5919]], "relaxed_in": "r²SCAN", "starting_structure": "a calculated one from the Alexandria database"}, "values": {"is_altermagnet": false, "largest_spin_moment_within_a_sphere_μB": 2.89}, "ground_state": {"method": "r²SCAN", "program": "dft", "energy_above_hull_meV_per_atom": 41, "magnetic_order": "antiferromagnetic"}, "notes_on_the_results": {"notes": ["It isn't an altermagnet, since a translation takes one spin's atoms to the other's, which makes the two spins' bands the same at every k-point. None of the orders that were searched is one.", "The remaining notes are on the crystal's structure and ground state.", "Another structure of this formula, one from OQMD in space group I4mm, lies 10 meV per atom below the crystal."]}}